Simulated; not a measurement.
{"formula": "ZnAl2S4", "space_group": "Pm", "property": "electric field gradients and quadrupole couplings", "method": {"name": "r²SCAN", "program": "dft", "known_error": "In our tests on 74 crystals, 83 quadrupole couplings of various elements lay typically 10% from the measured ones, and within 25% four times in five, though small ones can be far off."}, "notes": ["The gradients are for atoms at rest. Vzz is the tensor's principal value of largest size. A coupling is the size of eQVzz/h, for the isotope's tabulated quadrupole moment Q (Stone, IAEA, INDC(NDS)-0833, 2021). A site's number counts its element's sites in the structure's order.", "The remaining notes are on the crystal's structure and ground state.", "The gap in r²SCAN is typically 20 to 30% too narrow, by our tests."], "caution": "Some of these results are doubtful; see the notes after them.", "structure": {"cell": {"a": 6.11, "b": 3.658, "c": 6.55, "beta": 90.26}, "sites": [["Zn", "1a", 0, 0, 0], ["Al", "1b", 0.011, 0.5, 0.4834], ["Al", "1b", 0.4666, 0.5, 0.8045], ["S", "1a", 0.3791, 0, 0.9956], ["S", "1a", 0.8598, 0, 0.3278], ["S", "1b", 0.3672, 0.5, 0.487], ["S", "1b", 0.8548, 0.5, 0.8112]], "relaxed_in": "r²SCAN", "starting_structure": "a calculated one from the Materials Project"}, "values": {"sites": {"Zn": {"Vzz_1e21_V_per_m2": 3.84, "asymmetry": 0.44, "isotope": "67Zn", "quadrupole_coupling_size_MHz": 11.3, "highest_NQR_line_MHz": 3.29}, "Al1": {"Vzz_1e21_V_per_m2": 2.37, "asymmetry": 0.98, "isotope": "27Al", "quadrupole_coupling_size_MHz": 8.41, "highest_NQR_line_MHz": 2.23}, "Al2": {"Vzz_1e21_V_per_m2": 2.78, "asymmetry": 0.86, "Vzz_axis": "at 85° to its shortest bond (to S)", "isotope": "27Al", "quadrupole_coupling_size_MHz": 9.87, "highest_NQR_line_MHz": 2.67}, "S1": {"Vzz_1e21_V_per_m2": -7.79, "asymmetry": 0.06, "isotope": "33S", "quadrupole_coupling_size_MHz": 13.1, "highest_NQR_line_MHz": 6.54}, "S2": {"Vzz_1e21_V_per_m2": -8.24, "asymmetry": 0.0, "isotope": "33S", "quadrupole_coupling_size_MHz": 13.8, "highest_NQR_line_MHz": 6.92}, "S3": {"Vzz_1e21_V_per_m2": -10.2, "asymmetry": 0.51, "isotope": "33S", "quadrupole_coupling_size_MHz": 17.1, "highest_NQR_line_MHz": 8.88}, "S4": {"Vzz_1e21_V_per_m2": -2.54, "asymmetry": 0.32, "isotope": "33S", "quadrupole_coupling_size_MHz": 4.27, "highest_NQR_line_MHz": 2.17}}}, "ground_state": {"method": "r²SCAN", "program": "dft", "energy_above_hull_meV_per_atom": 65, "magnetic_order": "none"}, "notes_on_the_results": {"notes": ["By Löwdin's projections, Al1's p orbital along the axis of Vzz holds 0.51 electrons, and the two across it 0.55 each on average; Al2's p orbital along the axis of Vzz holds 0.50 electrons, and the two across it 0.55 each on average. These counts move charge from anions to cations, so they compare only between sites with like neighbours, and to about 0.03 electron. In our tests an imbalance of under 0.2 electron followed the gradient poorly.", "Where the asymmetry is near 1, Vzz's sign and axis say little.", "The remaining notes are on the crystal's structure and ground state.", "The crystal lies 65 meV per atom above another structure of this formula, a measured one (COD 2310489) in space group Fd-3m."]}, "run_times": {"this_property": ["r²SCAN single point with electric field gradients (7 atoms, 240 k-points): 24 s on 4 vCPUs (Intel Xeon).", "r²SCAN single point (7 atoms, 240 k-points): 18 s on 4 vCPUs (Intel Xeon).", "Together these used 2.8 vCPU-minutes."]}}